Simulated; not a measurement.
{"formula": "TiCrSi", "space_group": "P-62m", "property": "optical response and colour of a metal", "method": {"name": "r²SCAN", "program": "dft", "known_error": "In our tests on 21 metals, its reflectance near 633 nm missed the measured one by 4 percentage points in the median, but by 19 to 28 in copper, TiN and AuAl₂, and in an earlier test by 38 in VN."}, "notes": ["The spectrum is that of independent particles, without local fields or spin–orbit coupling. The free electrons' damping isn't calculated, but taken as 0.1 eV. The transitions between bands are smeared by 0.1 eV, and their lifetimes, which would smooth peaks and dips, are left out.", "A reflectance is a flat surface's at normal incidence, and the colour is that of its mirror reflection in daylight. They and ε are means over polarisations. The film is free-standing and has that mean ε, and the sunlight is AM1.5G. The sphere is far smaller than the wavelength, and a value for a range is a mean over photon energy. The dip is the lowest clear local minimum from 390 to 750 nm, and its place is only rough.", "These are the figures of the magnetic order that is given, and can change much with that order. The plasma energy and colour can be far off if the moments are false.", "The lowest plasmon is taken as the first energy at which ε₁ rises through zero with an ε₂ under 2, or under 5 if that zero is sharp. The strongest peak of energy loss can lie far higher. Over 8 eV ε₁ often grazes zero, so the plasmon can be many eV wide, and another zero could have counted. Its energy hasn't been tested against measurement.", "The remaining notes are on the crystal's structure and ground state.", "r²SCAN puts the magnetic metals Cr, Fe and Co too low in energy beside many of their compounds, so one that has been made can seem unstable, most of all where that element is among its competing phases.", "r²SCAN can give a metal moments that are too large, or that the real one lacks, and can choose the wrong order."], "values": {"unscreened_plasma_energy_of_free_electrons_eV": 1.49, "least_unscreened_plasma_energy_over_polarisations_eV": 1.14, "polarisation_of_plasmon_and_onset": "along c", "lowest_plasmon_eV": 19.69, "interband_onset_eV": null, "reflectance_percent": {"450 nm": 56, "550 nm": 51, "633 nm": 52, "650 nm": 53}, "permittivity_at_633_nm": {"ε1": 5.7, "ε2": 23}, "dip_in_reflectance": {"wavelength_nm": 580, "reflectance_percent": 51}, "interband_ε2": {"0.5 eV": 39, "0.75 eV": 27, "1 eV": 26, "1.25 eV": 28, "1.5 eV": 37, "2 eV": 22, "3 eV": 20, "5 eV": 8.0}, "colour_CIELAB": {"L*": 77, "a*": 1, "b*": -4, "C*": 4}, "sunlight_absorbed_by_an_opaque_piece_percent": 45, "daylight_through_a_10_nm_film_percent": 19, "width_of_hyperbolic_range_eV": 0.0, "absorption_of_a_small_sphere_in_water_um2_per_um3": {"400 to 700 nm": 10, "700 to 1350 nm": 3.2}, "mean_interband_ε2_from_800_to_2500_nm": 29}, "structure": {"cell": {"a": 6.585, "c": 3.319}, "sites": [["Ti", "3f", 0.4066, 0, 0], ["Cr", "3g", 0.7456, 0, 0.5], ["Si", "1a", 0, 0, 0], ["Si", "2d", "1/3", "2/3", 0.5]], "relaxed_in": "r²SCAN", "starting_structure": "a calculated one from the Open Quantum Materials Database"}, "ground_state": {"method": "r²SCAN", "program": "dft", "energy_above_hull_meV_per_atom": 1, "magnetic_order": "ferromagnetic"}, "notes_on_the_results": {"notes": ["The free electrons' plasma energy is 1.49 eV (1.1 across c and 2.0 along c). The plasmon is given for light polarised along c, where the crystal conducts best. That polarisation's ε₁ first rises through zero at 0.38 eV, but with an ε₂ of 51 that is too damped to count as a plasmon. The lowest zero that is sharp, or has little loss, is the plasmon at 19.69 eV.", "Up to 8 eV, the mean ε₂ of the transitions between bands has a local peak of 37 at 1.5 eV. For light polarised along c, the ε₂ of the transitions between bands is already over 1 at 0.3 eV, the lowest energy that is looked at, so no onset is given. A clear window, in which it stays under 1 just above the plasmon, is looked for only where the plasmon lies under 5 eV.", "At 633 nm, depending on the polarisation, it reflects 55% across c and 47% along c, a contrast of 7 points by the unrounded values.", "The absorption of a small sphere of it in water has no strong, clear peak between 0.5 and 5 eV, but rises to 55 μm² per μm³ by 5 eV. The sphere's plasmon needs ε₁ near −3.5 and a small ε₂.", "From 2.76 eV to 3.35 eV, ε₁ is negative for one polarisation and positive for another, and that is the widest of several such stretches. But to count as hyperbolic it has to be larger in size than ε₂ in both, and no such range is 0.05 eV wide. Within that stretch it comes nearest at 2.85 eV, where ε is −2.1 + 25i across c and 1.7 + 20i along c."]}, "run_times": {"this_property": ["r²SCAN single point with independent-particle optics (9 atoms, 960 k-points, 70 empty bands, k·p interpolation between the k-points, spin-polarised): 27 min on 16 vCPUs (AMD EPYC)."]}}